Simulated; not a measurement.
{"formula": "Ba4RhCuZn2", "space_group": "P-6m2", "property": "relaxed structure and formation energy", "method": {"name": "r²SCAN+rVV10", "program": "dft", "known_error": "On layered crystals in our tests, it missed measured formation enthalpies by 0.08 eV per atom and volumes by 1.9% on average. Its competing phases and elements may have used one too. Put on one zero, their energies agreed within 0.13 meV per atom in nine of ten, but about one magnetic run in fifty ended in another state."}, "notes": ["A learned potential took the relaxation's first steps, and DFT finished it. No distortion of lower symmetry was looked for, except any that an order of spins or orbitals brings, so the crystal may be unstable against one.", "The hull is built from a list of measured and predicted phases of these elements, in the same method. Most of those were relaxed by a learned potential and then loosely by DFT, which in a few left the potential's cell as it was.", "In our tests the cohesive energies of 22 transition metals missed by 0.4 eV per atom on average, and a compound carries its elements' errors in proportion.", "The states at the Fermi level are averaged over about 0.1 eV.", "A label such as Ba1 counts that element's sites, in the structure's order.", "The formation energy is relative to bcc Ba, fcc Rh, fcc Cu and hcp Zn.", "Our list of phases has no other structure of this formula, so none was compared."], "values": {"formation_energy_eV_per_atom": -0.209, "energy_above_hull_meV_per_atom": 6, "cohesive_energy_eV_per_atom": 2.99, "band_gap_eV": 0.0, "states_at_fermi_level_per_eV_per_atom": 0.61, "unenhanced_sommerfeld_coefficient_mJ_per_K2_per_mol_of_atoms": 1.44, "density_g_per_cm3": 4.82, "volume_Å3_per_atom": 36.42, "magnetic_order": "none", "dimensions_of_bonding": 2, "is_polar": false, "nearest_neighbours_Å": {"Cu–Zn": 2.58, "Rh–Zn": 2.58, "Ba–Rh": 3.31, "Ba–Zn": 3.31}, "neighbours": {"Ba1": "3 Zn at 3.34 Å and 3 Cu at 3.34 Å", "Ba2": "3 Rh at 3.31 Å and 3 Zn at 3.31 Å", "Rh": "3 Zn at 2.58 Å and 6 Ba at 3.31 Å", "Cu": "3 Zn at 2.58 Å and 6 Ba at 3.34 Å", "Zn1": "3 Rh at 2.58 Å and 6 Ba at 3.31 Å", "Zn2": "3 Cu at 2.58 Å and 6 Ba at 3.34 Å"}, "lowest_mixture_of_other_formulas": [{"formula": "Ba2RhZn", "space_group": "P6_3/mmc", "share_of_atoms": 0.5, "formation_energy_eV_per_atom": -0.321, "structure_is_from": "OQMD"}, {"formula": "Ba2Zn", "space_group": "I4/mmm", "share_of_atoms": 0.358, "formation_energy_eV_per_atom": -0.144, "structure_is_from": "the Materials Project"}, {"formula": "BaCu13", "space_group": "Fm-3c", "share_of_atoms": 0.131, "formation_energy_eV_per_atom": -0.004, "structure_is_from": "the Materials Project"}, {"formula": "BaCu2Zn3", "space_group": "Cmcm", "share_of_atoms": 0.011, "formation_energy_eV_per_atom": -0.185, "structure_is_from": "Alexandria"}], "energy_above_that_mixture_meV_per_atom": 6}, "structure": {"cell": {"a": 4.46, "c": 16.912}, "sites": [["Ba", "2g", 0, 0, 0.3744], ["Ba", "2h", "1/3", "2/3", 0.123], ["Rh", "1e", "2/3", "1/3", 0], ["Cu", "1f", "2/3", "1/3", 0.5], ["Zn", "1a", 0, 0, 0], ["Zn", "1d", "1/3", "2/3", 0.5]], "relaxed_in": "r²SCAN+rVV10", "before_relaxation": {"source": "a calculated one from the Open Quantum Materials Database", "space_group": "P-6m2", "cell": {"a": 4.525, "c": 16.834}, "sites": [["Ba", "2g", 0, 0, 0.3725], ["Ba", "2h", "1/3", "2/3", 0.1245], ["Rh", "1e", "2/3", "1/3", 0], ["Cu", "1f", "2/3", "1/3", 0.5], ["Zn", "1a", 0, 0, 0], ["Zn", "1d", "1/3", "2/3", 0.5]]}}, "notes_on_the_results": {"notes": ["The strongest bonds, judged by their lengths, form layers, and the shortest contact between those is Ba–Ba at 4.97 Å.", "No lower state came from starting with parallel spins. The relaxation ended with a net 0.17 μB in its cell of 8 atoms, which counts as only a trace, so the final run had no spin."]}, "run_times": {"relaxation_and_ground_state": ["The learned potential PET-MAD, first guess at the structure, which DFT may not use (8 atoms): 17 s on 4 vCPUs (AMD EPYC).", "r²SCAN+rVV10 single point, 4 runs (8 atoms): from 13 s (192 k-points, light settings) to 35 s (192 k-points, spin-polarised, light settings) on 4 vCPUs (AMD EPYC), summing to 1.8 min.", "r²SCAN+rVV10 relaxation, 3 runs (8 atoms, 5 steps): from 18 s (363 k-points) to 47 s (243 k-points, spin-polarised) on 16 vCPUs (AMD EPYC), summing to 1.9 min.", "r²SCAN+rVV10 single point with band energies (8 atoms, 243 k-points, bands at 90 k-points): 17 s on 16 vCPUs (AMD EPYC).", "Together these used 43 vCPU-minutes."]}}